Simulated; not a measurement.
{"formula": "Ti8Mo2Ir", "space_group": "C2/m", "property": "orbital make-up of the electronic states", "method": {"name": "r²SCAN, with Löwdin's projections of the states", "program": "our DFT code", "known_error": "In our tests on 61 crystals, our DFT code and VASP agreed within 0.05 eV on a centre and 1 point on a share nine times in ten, but another choice of orbitals often changes a share by 10 to 60% of itself, and typically moves a centre by 0.1 eV, or by 0.3 for an early metal's d and 0.7 for a metal's p."}, "notes": ["Our DFT code projects the states on free atoms' orbitals, made orthogonal by Löwdin's method, and our own script averages over energy, so counts and shares are approximate.", "A shell's centre is the mean energy of the middle 80% of its filled states, over all its element's atoms, and its marks are the means around their 10% and 90% points. Its count includes its share of the bonds, so a formally empty shell has one too.", "Energies are from the Fermi level, and states are counted down to −12 eV, or −17 for Ti 3d and Mo 4d. A shell may have gaps between its marks, so its centre is a mean and needn't be a level. Weight in a distant band can pull a mark far out, and the centre too.", "Densities of states are of both spins, and are converged to about 5%, except beside narrow peaks and in dips. Those at the Fermi level are averaged over about 0.1 eV, so beside a steep edge they take in its tail.", "The rest of the states lies in shells that aren't named, such as most elements' outer s, or in no orbital, as between the atoms. Most metals' empty p shells aren't projected on, so their neighbours' counts and shares take in part of that weight.", "These states are calculated without spin–orbit coupling, which would split Ir 5d."], "structure": {"cell": {"a": 14.918, "b": 4.562, "c": 5.221, "beta": 91.77}, "sites": [["Ti", "4i", 0.0863, 0, 0.4347], ["Ti", "4i", 0.1791, 0, 0.9307], ["Ti", "4i", 0.358, 0, 0.7681], ["Ti", "4i", 0.4537, 0, 0.2635], ["Mo", "4i", 0.2703, 0, 0.3519], ["Ir", "2a", 0, 0, 0]], "relaxed_in": "r²SCAN", "starting_structure": "a calculated one from the Alexandria database"}, "values": {"filled_shells": {"Ti 3d": {"electrons_per_atom": 2.9, "centre_eV": -1.47, "lower_mark_eV": -3.5, "upper_mark_eV": -0.3}, "Mo 4d": {"electrons_per_atom": 5.5, "centre_eV": -1.89, "lower_mark_eV": -3.1, "upper_mark_eV": -0.7}, "Ir 5d": {"electrons_per_atom": 7.9, "centre_eV": -3.53, "lower_mark_eV": -4.1, "upper_mark_eV": -2.2}}, "states_at_the_fermi_level_per_eV_per_atom": 0.99, "mean_states_per_eV_per_atom_in_ranges_from_the_fermi_level": {"−1.5 to 0 eV": 1.26, "−0.3 to 0 eV": 1.05, "0 to 0.3 eV": 1.01, "0 to 1.5 eV": 0.98}, "shares_at_the_fermi_level_percent": {"Ti 3d": 73, "Mo 4d": 10, "Ir 5d": 1, "the rest": 16}, "states_at_the_fermi_level_per_eV_per_atom_of_its_element": {"Ti 3d": 1.0, "Mo 4d": 0.54, "Ir 5d": 0.14}}, "ground_state": {"method": "r²SCAN", "program": "our DFT code", "energy_above_hull_meV_per_atom": 24, "magnetic_order": "none"}, "notes_on_the_results": {"notes": ["Within 1.5 eV of the Fermi level the density of states, per eV and atom and averaged over about 0.1 eV, is highest (1.56) at −1.15 eV. It stays above half of that from −1.53 to +0.83 eV, which reaches beyond those 1.5 eV. Within 1.5 eV of the Fermi level it is lowest (0.60) at +1.00 eV."]}, "run_times": {"this_property": ["Our DFT code, r²SCAN single point with density of states (11 atoms, 448 k-points, 2,925-point k-mesh for the density of states): 74 s on 16 vCPUs (AMD EPYC)."]}}